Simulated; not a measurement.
{"formula": "Be3Al2Si6O18", "space_group": "P6/mcc", "property": "effective masses", "method": {"name": "r²SCAN without spin–orbit coupling or phonons, as the bare bands' conductivity masses, averaged over each edge's carriers at 300 K", "program": "The DFT code and BoltzTraP2 26.3.1", "known_error": "In our tests against HSE06 with spin–orbit coupling, r²SCAN's mean masses were 8% off for the electrons of 12 semiconductors and 13% off for the holes of nine, which were mostly too light."}, "notes": ["A carrier's mass is the harmonic mean over directions.", "The distance to the next band is the least at one k-point, among the states within 0.1 eV of the edge.", "The remaining notes are on the crystal's structure and ground state.", "The gap in r²SCAN is typically 20 to 30% too narrow, by our tests."], "structure": {"cell": {"a": 9.215, "c": 9.212}, "sites": [["Be", "6f", 0.5, 0, 0.25], ["Al", "4c", "1/3", "2/3", 0.25], ["Si", "12l", 0.1157, 0.3881, 0], ["O", "12l", 0.0738, 0.7633, 0], ["O", "24m", 0.1453, 0.4991, 0.1454]], "relaxed_in": "r²SCAN", "starting_structure": "a measured one from the Crystallography Open Database"}, "values": {"electron_mass_mₑ": 0.54, "electron_density_of_states_mass_mₑ": 0.54, "effective_density_of_conduction_states_at_300_K_per_cm3": 9.9e+18, "conduction_bottom_at": "Γ", "distance_to_the_next_conduction_band_eV": 1.62, "hole_mass_mₑ": 2.5, "hole_masses_by_direction_mₑ": {"in the ab plane": 7.2, "along c": 1.1}, "hole_density_of_states_mass_mₑ": 4.0, "effective_density_of_valence_states_at_300_K_per_cm3": 2e+20, "valence_top_at": "K", "distance_to_the_next_valence_band_eV": 0.0}, "ground_state": {"method": "r²SCAN", "program": "dft", "energy_above_hull_meV_per_atom": 0, "magnetic_order": "none"}, "run_times": {"this_property": ["r²SCAN single point with band energies, 5 runs (58 atoms, 3×3×3 k-mesh): from 12 s (bands at 15 k-points) to 79 s (bands at 320 k-points) on 16 vCPUs (AMD EPYC), summing to 4.0 min.", "BoltzTraP2, band interpolation and Boltzmann transport (58 atoms, 7 bands, 175 irreducible k-points): 4 s on 4 vCPUs (AMD EPYC).", "Together these used 64 vCPU-minutes."]}}